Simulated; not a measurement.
{"formula": "Pb2Cu(OH)2Cl3", "space_group": "I4_1/acd", "property": "Bader charges", "method": {"name": "r²SCAN+rVV10, with Bader's analysis of the density", "program": "our DFT code", "known_error": "In our tests on over 100 crystals, our DFT code's and VASP's mean charges of an element differed by 0.01 e in the median, and by about 0.3 e at most, in perchlorates, where our DFT code's match a calculation with all the electrons."}, "notes": ["A Bader charge is not an oxidation state: in a salt it's usually smaller, and in an alloy it also counts how the atoms share the space.", "Our own script averages the atoms' charges, and gives any maximum of the density on a bond between two like atoms of a non-metal or metalloid to those atoms.", "The values leave out spin–orbit coupling.", "The remaining notes are on the crystal's structure and ground state.", "r²SCAN binds monovalent Cu in halides too weakly against divalent Cu and the metal, by 0.3 to 0.5 eV for each Cu atom in our tests against measurement. So it makes the real CuCl, CuBr and CuI unstable, and halides with less Cu too stable.", "r²SCAN+rVV10 puts Cu's and Ag's filled d levels too high, so such a compound's gap is typically 1 to 2 eV too narrow, and can close.", "With spin–orbit coupling a gap in r²SCAN+rVV10 is usually too narrow, so it needn't be nearer the real one than the gap without."], "caution": "The crystal's structure or ground state is in some doubt; see the notes after the results.", "values": {"mean_charges_e": {"Pb": 1.4, "Cu": 0.62, "O": -1.24, "H": 0.58, "Cl": -0.7}, "mean_basin_volumes_Å3": {"Pb": 23.3, "Cu": 13.2, "O": 14.1, "H": 2.1, "Cl": 28.4}}, "structure": {"origin_choice": 2, "cell": {"a": 13.675, "c": 15.205}, "sites": [["Pb", "32g", 0.099, 0.1491, 0.4613], ["Cu", "16f", 0.3338, 0.5838, 0.125], ["O", "32g", 0.0705, 0.1796, 0.9432], ["H", "32g", 0.1138, 0.1382, 0.9775], ["Cl", "16e", 0.22, 0, 0.25], ["Cl", "32g", 0.0017, 0.0467, 0.1218]], "relaxed_in": "r²SCAN+rVV10", "starting_structure": "a measured one from the Crystallography Open Database"}, "ground_state": {"method": "r²SCAN+rVV10", "program": "our DFT code", "energy_above_hull_meV_per_atom": 13, "magnetic_order": "none"}, "notes_on_the_results": {"notes": ["The remaining notes are on the crystal's structure and ground state.", "The ground state's band edges weren't searched for again with spin–orbit coupling, so its gap with that may be too wide."]}, "run_times": {"this_property": ["Our DFT code, r²SCAN+rVV10 single point with Bader charges (80 atoms, 3×3×3 k-mesh): 66 s on 16 vCPUs (Intel Xeon)."]}}